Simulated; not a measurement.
{"material": "amorphous Si₃₉B₃₅Al₂₆ oxynitride with 38% N", "family": "silicate glasses and oxynitrides", "design": {"base": "Si", "second": "Al", "second_percent": 26, "third": "B", "third_percent": 35, "fourth": null, "fourth_percent": 0, "nitrogen": 38}, "nominal_atomic_percent": {"Al": 10.72, "B": 14.44, "N": 22.33, "O": 36.43, "Si": 16.09}, "method": "One cell of this glass, which learned potentials quenched from the melt and DFT then relaxed. One cell's values scatter about the glass's. Springs kept the hot anions from pairing. So fast a quench leaves more disorder than a real glass has, and the composition may really crystallise or unmix. VASP then calculated the cells in r²SCAN+rVV10 at one k-point, without spin. A cell counts as relaxed if no force is over 0.15 eV/Å. A learned potential proposes how the ions follow a strain or a field, and directions in which it slides are pinned. That can leave one cell's modulus a fifth too high. The moduli are Voigt's averages, an upper bound. Neighbours are counted within 1.32 times the cation's usual distance to its three nearest anions, and their means are over the cations. The mean bond length averages each kind of bond's median. The formation energy is from the elements' crystals and molecules, whose runs had their own cutoff and k-meshes, with no correction. The electrons' responses are plain r²SCAN's. The spectrum is of independent electrons on a finer mesh, with the empty bands raised by HSE06's shift. Tauc's line is fitted where α is 30,000 to 200,000 per cm, and no gap is given where it ends well below the cells' lowest transitions. The index is at 633 nm, from ε∞ in a finite field, with that spectrum's dispersion.", "check_against_measurements": {"summary": "Against measurements on dense films and bulk glasses of oxides and oxynitrides, this method's mean error, and its root-mean-square error in a change, were: density 1% low and 5% (45 cases); Young's modulus 18% low and 21% (29 cases); index 1% high and 3% (34 cases); dielectric constant κ 3% low and 37% (76 cases); Tauc gap 13% low and 23% (31 cases, and 1 with no value). Over amorphous materials of all sorts, they were 1% high and 2% for 50 bond lengths, and 1% high and 13% for 53 coordination numbers. No formation energy or thermal conductivity was compared.", "properties": {"density": {"bar": "met", "least_change_taken_as_resolved": "12%"}, "Young's modulus": {"bar": "missed, with an error in a change of 21% (23% among films), against a bar of 11% and 64% for predicting no change", "least_change_taken_as_resolved": "26%"}, "refractive index": {"bar": "missed, with an error in a change of 4.1% among films, against a bar of 3.5% and 19% for predicting no change", "least_change_taken_as_resolved": "7%"}, "dielectric constant κ": {"bar": "missed, with an error in a change of 37% (45% among films), against a bar of 15% and 90% for predicting no change", "least_change_taken_as_resolved": "57%"}, "Tauc gap": {"bar": "missed, with an error in a change of 23%, against a bar of 9% and 39% for predicting no change", "least_change_taken_as_resolved": "26%"}, "mean bond length": {"bar": "missed, with an error in a change of 2.7% among films, against a bar of 2% and 22% for predicting no change", "least_change_taken_as_resolved": "4%"}, "mean coordination number": {"bar": "missed, with an error in a change of 13% (15% among films), against a bar of 10% and 69% for predicting no change", "least_change_taken_as_resolved": "17%"}}}, "caution": "Some of these results are doubtful; see the notes after them.", "atoms_in_the_cell": {"Al": 11, "B": 14, "N": 21, "O": 36, "Si": 15}, "density_g_per_cm3": 2.731, "youngs_modulus_gpa": 130.592, "mean_coordination": 3.675, "mean_bond_length_angstrom": 1.643, "formation_energy_ev_per_atom": -2.165, "bulk_modulus_gpa": 99.795, "shear_modulus_gpa": 50.937, "failures": [], "structure_from_the_learned_potential": {"cubic_cell_side_angstrom": 10.195, "positions_angstrom": {"Al": [[7.825, 5.716, 9.398], [6.227, 9.771, 6.557], [2.719, 0.483, 1.559], [0.931, 7.572, 7.282], [4.718, 9.276, 4.1], [8.371, 8.674, 8.059], [7.87, 8.986, 4.294], [6.633, 9.204, 1.859], [7.15, 6.763, 6.52], [3.941, 6.636, 6.74], [10.152, 9.557, 0.527]], "B": [[4.441, 7.374, 1.008], [8.113, 2.816, 3.717], [6.08, 2.724, 2.176], [7.584, 2.124, 6.652], [3.352, 0.559, 9.16], [5.602, 2.297, 7.335], [1.823, 3.959, 2.003], [2.309, 0.079, 3.93], [0.339, 5.599, 8.841], [0.276, 3.345, 4.043], [1.951, 8.175, 1.097], [8.135, 4.127, 5.907], [2.492, 4.129, 8.611], [6.466, 3.153, 9.725]], "N": [[7.49, 2.487, 2.45], [9.444, 2.307, 3.987], [1.746, 9.477, 0.617], [9.28, 0.588, 1.65], [3.669, 4.129, 9.454], [2.943, 5.298, 5.996], [2.53, 0.444, 7.932], [2.289, 3.151, 7.498], [1.917, 9.804, 5.258], [3.175, 1.483, 0.081], [9.393, 4.788, 9.036], [3.117, 3.359, 1.97], [4.572, 9.459, 5.96], [7.965, 2.557, 9.858], [8.449, 3.09, 6.995], [6.426, 4.558, 9.21], [5.619, 2.953, 0.857], [6.496, 1.42, 6.406], [5.771, 2.057, 8.733], [3.478, 10.189, 3.174], [7.506, 8.536, 5.997]], "O": [[0.558, 6.639, 5.908], [1.689, 6.057, 3.645], [0.521, 4.168, 5.082], [4.613, 7.569, 3.74], [9.394, 5.916, 2.835], [4.944, 6.169, 0.635], [7.611, 3.654, 4.685], [10.057, 9.005, 6.965], [6.815, 9.699, 8.269], [4.865, 3.272, 6.729], [0.94, 3.407, 2.875], [2.679, 7.987, 7.099], [6.409, 9.767, 3.561], [0.74, 7.596, 1.592], [7.62, 7.059, 8.209], [3.152, 2.926, 4.769], [1.305, 0.706, 3.105], [6.837, 6.13, 3.401], [0.227, 2.148, 8.828], [9.468, 9.947, 4.424], [4.541, 4.915, 3.715], [4.503, 9.949, 9.192], [5.54, 6.368, 5.774], [1.634, 5.157, 8.729], [4.624, 6.427, 8.279], [3.074, 7.44, 1.176], [6.782, 0.382, 0.645], [9.057, 9.259, 9.508], [8.043, 8.235, 2.621], [0.233, 6.97, 8.725], [8.142, 5.414, 6.145], [5.274, 8.425, 1.237], [0.384, 1.325, 6.45], [1.355, 5.042, 1.311], [5.272, 2.495, 3.263], [7.811, 6.442, 0.795]], "Si": [[3.04, 9.569, 6.601], [4.925, 5.331, 9.417], [1.454, 5.552, 5.183], [5.363, 6.223, 4.099], [5.973, 0.457, 9.308], [3.981, 3.425, 3.447], [0.318, 10.05, 5.799], [1.368, 1.759, 7.708], [0.736, 6.147, 2.344], [3.927, 2.956, 0.465], [7.99, 6.566, 2.343], [3.335, 3.647, 6.242], [8.039, 1.615, 1.055], [9.114, 3.163, 8.732], [9.896, 0.911, 3.172]]}}, "structure_relaxed_by_dft": {"cubic_cell_side_angstrom": 10.189, "positions_angstrom": {"Al": [[7.81, 5.724, 9.393], [6.229, 9.768, 6.545], [2.683, 0.484, 1.56], [0.928, 7.588, 7.307], [4.715, 9.26, 4.084], [8.358, 8.675, 8.044], [7.873, 8.988, 4.293], [6.641, 9.197, 1.853], [7.154, 6.766, 6.513], [3.944, 6.65, 6.743], [10.131, 9.485, 0.542]], "B": [[4.442, 7.365, 1.03], [8.104, 2.819, 3.708], [6.078, 2.698, 2.171], [7.599, 2.117, 6.627], [3.327, 0.555, 9.162], [5.617, 2.302, 7.317], [1.833, 3.955, 2.019], [2.313, 0.066, 3.914], [0.332, 5.598, 8.854], [0.281, 3.351, 4.072], [1.954, 8.165, 1.088], [8.134, 4.141, 5.893], [2.496, 4.124, 8.606], [6.456, 3.157, 9.723]], "N": [[7.488, 2.474, 2.44], [9.442, 2.321, 3.967], [1.741, 9.457, 0.601], [9.264, 0.56, 1.643], [3.667, 4.136, 9.454], [2.947, 5.306, 5.994], [2.514, 0.441, 7.922], [2.326, 3.144, 7.487], [1.916, 9.786, 5.242], [3.138, 1.49, 0.08], [9.377, 4.796, 9.043], [3.128, 3.36, 1.974], [4.571, 9.442, 5.949], [7.966, 2.552, 9.846], [8.426, 3.112, 6.993], [6.414, 4.558, 9.211], [5.614, 2.945, 0.856], [6.512, 1.413, 6.374], [5.771, 2.048, 8.713], [3.474, 10.171, 3.16], [7.514, 8.536, 5.999]], "O": [[0.557, 6.662, 5.928], [1.668, 6.079, 3.659], [0.509, 4.179, 5.118], [4.599, 7.551, 3.736], [9.38, 5.894, 2.842], [4.954, 6.162, 0.658], [7.608, 3.663, 4.671], [10.052, 9.021, 6.969], [6.801, 9.683, 8.259], [4.907, 3.303, 6.705], [0.982, 3.428, 2.929], [2.675, 7.985, 7.103], [6.409, 9.746, 3.557], [0.723, 7.589, 1.59], [7.61, 7.059, 8.203], [3.154, 2.914, 4.776], [1.305, 0.71, 3.079], [6.83, 6.131, 3.397], [0.236, 2.171, 8.805], [9.47, 9.949, 4.418], [4.558, 4.889, 3.722], [4.485, 9.944, 9.201], [5.539, 6.368, 5.776], [1.611, 5.125, 8.72], [4.616, 6.438, 8.287], [3.071, 7.423, 1.192], [6.771, 0.375, 0.638], [9.04, 9.248, 9.5], [8.057, 8.228, 2.625], [0.251, 6.978, 8.754], [8.147, 5.435, 6.115], [5.273, 8.422, 1.248], [0.391, 1.344, 6.416], [1.341, 5.032, 1.319], [5.271, 2.456, 3.261], [7.812, 6.452, 0.793]], "Si": [[3.039, 9.561, 6.596], [4.917, 5.337, 9.425], [1.444, 5.563, 5.203], [5.359, 6.209, 4.102], [5.961, 0.452, 9.293], [3.99, 3.398, 3.452], [0.327, 10.052, 5.792], [1.374, 1.772, 7.687], [0.725, 6.141, 2.346], [3.923, 2.95, 0.461], [7.986, 6.558, 2.345], [3.365, 3.656, 6.235], [8.037, 1.605, 1.042], [9.102, 3.173, 8.718], [9.89, 0.923, 3.154]]}}, "notes_on_the_results": {"known_limit": "Over the 6 cells of amorphous Si₃₉B₃₅Al₂₆ oxynitride with 38% N, 5 of the 84 B atoms have only two neighbours. The learned potential's fast quench often leaves such atoms, so boron's coordination here, and the properties that depend on it, needn't be a real glass's."}, "run_times": ["melt and quench on the learned potential PET-MAD-S 1.6 (with VASP's single points, to correct its pressure), 6 runs (97 atoms): 2,641 to 3,030 s each on 4 vCPUs (Intel Xeon).", "r²SCAN+rVV10 relaxation in VASP, 6 runs (97 atoms): 181 to 498 s each on 16 vCPUs (AMD EPYC, Intel Xeon).", "r²SCAN response to a field in VASP, 4 runs (97 atoms): 678 to 1,167 s each on 16 vCPUs (AMD EPYC, Intel Xeon).", "r²SCAN+rVV10 force constants in VASP, 4 runs (97 atoms): 497 to 1,034 s each on 16 vCPUs (AMD EPYC).", "r²SCAN+rVV10 elastic constants in VASP, 6 runs (97 atoms): 562 to 847 s each on 16 vCPUs (AMD EPYC, Intel Xeon).", "HSE06 levels in VASP, 4 runs (97 atoms): 65 to 126 s each on 16 vCPUs (AMD EPYC, Intel Xeon).", "r²SCAN optical spectrum in VASP, 4 runs (97 atoms): 298 to 647 s each on 16 vCPUs (AMD EPYC)."]}